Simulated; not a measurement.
{"formula": "SrCaMnF6", "space_group": "P312", "property": "relaxed structure and formation energy", "method": {"name": "r²SCAN+U (U = 1.7 eV on Mn)", "program": "dft", "known_error": "On oxides and halides with a U in our tests, it missed measured formation enthalpies by 0.03 eV per atom and volumes by 1% on average. Its competing phases and elements may have used any of our builds. Put on one zero, their energies agreed within 0.13 meV per atom in nine of ten, but about one magnetic run in fifty ended in another state."}, "notes": ["A learned potential took the relaxation's first steps, and DFT finished it. No distortion of lower symmetry was looked for, except any that an order of spins or orbitals brings, so the crystal may be unstable against one.", "The hull is built from a list of measured and predicted phases of these elements, in the same method. Most of those were relaxed by a learned potential and then loosely by DFT, which in a few left the potential's cell as it was.", "The energies of the metals with a U, and of O₂, F₂ and Cl₂, each have a shift that is fitted to measured formation enthalpies.", "In our tests on fluorides of Cr and Co, the method favoured the metal's higher valence by about 0.2 eV per metal atom, which bears on the energy above the hull.", "The formation energy is relative to fcc Sr (ferromagnetic in r²SCAN, unlike the real metal; the moments lower that metal by about 8 meV per Sr atom), fcc Ca, Mn's fitted energy and F₂'s fitted energy.", "Our list of phases has no other structure of this formula, so none was compared.", "In our tests on five chlorides and bromides, the gap in r²SCAN with a U was up to 1.5 eV too narrow. We have tested no fluoride, whose gap may be several eV too narrow.", "r²SCAN+U can choose the wrong magnetic order, or give one to a crystal that really has none."], "caution": "Some of these results are doubtful; see the notes after them.", "values": {"formation_energy_eV_per_atom": -3.703, "energy_above_hull_meV_per_atom": 119, "band_gap_eV": 4.21, "gap_is_direct": false, "least_direct_gap_eV": 4.33, "density_g_per_cm3": 3.51, "volume_Å3_per_atom": 15.58, "magnetic_order": "ferromagnetic", "kind_of_order_is_decided_in_this_method": false, "net_moment_μB_per_formula_unit": 5.0, "dimensions_of_bonding": 3, "is_polar": false, "nearest_neighbours_Å": {"Mn–F": 2.14, "Ca–F": 2.29, "Sr–F": 2.4}, "neighbours": {"Sr": "6 F at 2.40 Å [SrF₆ octahedron, angles 79 to 99°]", "Ca": "6 F at 2.29 Å [CaF₆ octahedron, angles 81 to 93°]", "Mn": "6 F at 2.14 Å [MnF₆ octahedron, angles 81 to 94°]", "F": "1 Mn at 2.14 Å, 1 Ca at 2.29 Å and 1 Sr at 2.40 Å"}, "shortest_distances_of_other_pairs_Å": {"Sr–Mn": 3.36}, "lowest_mixture_of_other_formulas": [{"formula": "CaF2", "space_group": "Fm-3m", "share_of_atoms": 0.333, "formation_energy_eV_per_atom": -4.259, "structure_is_from": "the Materials Project"}, {"formula": "MnF2", "space_group": "P4_2/mnm", "share_of_atoms": 0.333, "formation_energy_eV_per_atom": -2.953, "structure_is_from": "the Materials Project"}, {"formula": "SrF2", "space_group": "Fm-3m", "share_of_atoms": 0.333, "formation_energy_eV_per_atom": -4.254, "structure_is_from": "the Materials Project"}], "energy_above_that_mixture_meV_per_atom": 119}, "structure": {"cell": {"a": 5.825, "c": 4.772}, "sites": [["Sr", "1a", 0, 0, 0], ["Ca", "1d", "1/3", "2/3", 0.5], ["Mn", "1e", "2/3", "1/3", 0], ["F", "6l", 0.3672, 0.0116, 0.7609]], "relaxed_in": "r²SCAN+U (U = 1.7 eV on Mn)", "before_relaxation": {"source": "a calculated one from the Alexandria database", "space_group": "P312", "cell": {"a": 5.879, "c": 4.865}, "sites": [["Sr", "1a", 0, 0, 0], ["Ca", "1d", "1/3", "2/3", 0.5], ["Mn", "1e", "2/3", "1/3", 0], ["F", "6l", 0.3659, 0.0111, 0.7615]]}}, "notes_on_the_results": {"notes": ["Another state ties with parallel spins, which are shown by convention.", "The lowest orders that were compared lie within 1 meV per magnetic atom of each other, so in this method the crystal would order only below about 10 K, if at all, unless other pairs of spins couple more strongly.", "Through its 6 F, Sr shares edges with 3 Mn, and corners with 6 Ca. Through its 6 F, Ca shares corners with 6 Sr and 6 Mn. Through its 6 F, Mn shares edges with 3 Sr, and corners with 6 Ca.", "The magnetic order is undecided, since the lowest states are too close to rank with confidence.", "The gap depends on the order: in r²SCAN+U and on the same k-points, another state, with opposed spins and no net moment, has a gap that is 0.24 eV wider.", "Occupations of the d shells' natural orbitals, out of 1 for each spin, with U = 1.7 eV on Mn: Mn, majority 1.00 × 5 and minority 0.07 × 2, 0.02 × 3.", "The band gap is indirect, from a point near k = (0.66, −0.33, 0.16) to Γ. Both edges of the gap belong to the majority spin. The least direct gap within one spin lies at Γ. Here k is in the reciprocal axes of the conventional cell."]}, "run_times": {"relaxation_and_ground_state": ["The learned potential PET-OMat, first guess at the structure, which DFT may not use (9 atoms): 8 s on 4 vCPUs (AMD EPYC).", "r²SCAN+U single point, 8 runs (spin-polarised): from 9 s (9 atoms, 80 k-points, light settings) to 25 s (9 atoms, 392 k-points) on 4 vCPUs (AMD EPYC), summing to 2.1 min.", "r²SCAN+U single point (18 atoms, 196 k-points, spin-polarised): 14 s on 16 vCPUs (AMD EPYC).", "r²SCAN+U relaxation (9 atoms, 80 k-points, spin-polarised, 6 steps): 18 s on 4 vCPUs (AMD EPYC).", "r²SCAN+U single point with band energies (9 atoms, 392 k-points, bands at 75 k-points, spin-polarised): 18 s on 16 vCPUs (AMD EPYC).", "r²SCAN+U single point with band energies, 2 runs (9 atoms, 392 k-points, spin-polarised): 27 s (bands at 21 k-points) and 31 s (bands at 22 k-points) on 4 vCPUs (AMD EPYC).", "Together these used 23 vCPU-minutes."]}}